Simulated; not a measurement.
{"step": "Al(C2H5)2F* → Al(C2H5)2* + F*", "face": "NiAl(100)", "about": "Part of a network of reactions for the thermal atomic layer deposition of NiAl on itself. The slab was cut from the crystal at rev-vdW-DF2's lattice (a = 2.881 Å), and is 8.6 Å thick, with its lowest 57% of atoms held and Al outermost. In rev-vdW-DF2 its surface energy is 26% above that of the lowest face that was tried, (110), at chemical potentials midway between those of the film's equilibria with its two neighbouring solids. In rev-vdW-DF2's tests of this slab with Cl, CO and an adatom, a finer k-mesh than the energies' moved an energy of adsorption by up to 0.02 eV (1.4%), a wider cell (where the site was the same) by 0.007 eV (0.4%), and more held layers by 0.03 eV (1.9%), where the percentages are of those energies' mean size.", "method": "Plane-wave PAW DFT in our DFT code. rev-vdW-DF2 made the structures and vibrations, from starts that learned potentials proposed, and r²SCAN+rVV10, optB88-vdW and RPBE are single points on those structures. optB88-vdW is close kin to rev-vdW-DF2, so their agreement shows little, and RPBE has no dispersion, so it binds large fragments too weakly. A star marks what is adsorbed. Each fragment is alone in its cell on a clean face, where a film that grows is crowded and rough. Energies are electronic, with no zero-point energy unless they say so. The slab is Al48Ni36, with its lowest 48 atoms held, in a cell of 1.00 nm² by 27.5 Å, with a dipole correction. Its k-mesh is 2×2 shifted for structures and 3×3 shifted for energies, which are extrapolated from a Gaussian smearing of 0.2 eV. Each energy had a search for lower electronic states. rev-vdW-DF2's also tested for a magnet, and the other methods have spin only where it found one. Wavenumbers are with the slab held still, so by the reduced mass the stretch of a bond to one of its atoms is too low, by up to about half where that atom is much the lighter. Reactants and products are each at their lowest found, and apart, from runs that aren't among those timed here. Free molecules and solids were relaxed in rev-vdW-DF2 too, in cells and meshes of their own, and each method has one cutoff for them and the slab. Atoms count as bonded within 1.22 times the sum of their covalent radii plus 0.1 Å, and hollows of different stacking aren't told apart.", "search": "The learned potential PET-MAD began 18 scans and 40 guesses with the bonds half made, and refined the lowest, which it also tried at 24 other places. Another learned potential climbed from 32 copies of the lowest tops. DFT tried 4 of the lowest paths, and a lower one may exist. Moves between sites and conformers are taken to be faster than the step. One calculator jumped between all these structures, which is the likely cause of any warning on its trajectory's energy.", "known_errors": ["Against 15 barriers of small molecules on Ru, Rh, Ir and NiAl, derived from measurements (three are those of functionals that match molecular beams, one of them RPBE), the mean absolute error was 0.41 eV (46% of the mean size) in rev-vdW-DF2, 0.50 (55%) in r²SCAN+rVV10, 0.35 (39%) in optB88-vdW and 0.16 (18%) in RPBE. On average rev-vdW-DF2 put the 7 from the gas 0.56 eV (77%) too low, the 5 splittings on the surface 0.29 eV (31%) too low and the 3 recombinations 0.28 eV (22%) too high. In rev-vdW-DF2, 29 differences between them of over 0.2 eV (0.87 on average) were 58% off, and 86% had the right sign. So rev-vdW-DF2 missed our pass mark (0.2 eV and 25%, with differences under 50% off and 85% right in sign). RPBE met it. Trends between faces are barely tested. No measured case had a halogen, a precursor or a large ligand, or was on Mo or a silicide.", "In all 26 whole reactions that were checked against tabulated enthalpies (of metal halides, carbonyls and RuO₄), all four methods put the way from the gaseous precursor to the film too far uphill, by a mean 1.6 to 1.9 eV a molecule (47% to 57% of the mean size). Their spread doesn't show this error, and how it's shared among the steps is unknown.", "A random 162 steps were searched again on PET-MAD alone, about three times as hard and from another seed. In rev-vdW-DF2 its top was over 0.1 eV lower (about 14% of a typical barrier) in 24, and that much higher in 11. Only 10 of the lower ones were converged saddles that lead to the products, and those were at most 0.5 eV lower.", "As a test of the program alone, VASP made r²SCAN+rVV10 single points on the same structures for 1099 steps of smaller fragments without spin. Its barriers differed from our DFT code's by a mean 0.004 eV (0.6% of their mean size), and by at most 0.03."], "outcome": "The top is a saddle that was converged on DFT's forces, with a negative curvature along its mode. DFT relaxations from its two sides gave the structures before and after it. Those could stop at 0.05 eV/Å, so either may be a shelf and no true minimum.", "top_above_the_reactants_eV": {"rev-vdW-DF2": 0.41, "r²SCAN+rVV10": 0.53, "optB88-vdW": 0.38, "RPBE": 0.35, "range": "0.18 eV, 43% of their mean size (0.15 eV without RPBE)"}, "top_above_the_free_molecule_eV": {"rev-vdW-DF2": -1.71, "r²SCAN+rVV10": -1.91, "optB88-vdW": -1.78, "RPBE": -0.74, "range": "1.17 eV, 76% of their mean size (0.20 eV without RPBE)", "signs": "agree"}, "reaction_energy_eV": {"rev-vdW-DF2": -0.11, "r²SCAN+rVV10": -0.06, "optB88-vdW": -0.11, "RPBE": -0.25, "range": "0.19 eV, 143% of their mean size (0.05 eV without RPBE)", "signs": "agree"}, "rates": {"about": "By transition-state theory, at kT/h over the highest in free energy of the top and the two sides, with no tunnelling, diffusion or count of equivalent paths. Where two fragments meet, a constant is per site, and is to be multiplied by both coverages. The adsorbate's atoms vibrate harmonically on a rigid slab, with imaginary modes and those under 50 cm⁻¹ raised to that, which understates the entropy of what is loosely bound.", "°C": [200, 300, 400], "forward": {"rev-vdW-DF2_zero_point_change_to_the_top_eV": -0.03, "rev-vdW-DF2_prefactor_over_the_top_at_300_°C_per_s": "1.1e+13", "log10_rate_constant_per_s": {"rev-vdW-DF2": [8.9, 9.7, 10.2], "r²SCAN+rVV10": [7.7, 8.7, 9.3], "optB88-vdW": [9.2, 9.9, 10.4], "RPBE": [9.6, 10.2, 10.7], "range": [1.9, 1.5, 1.4], "range_without_RPBE": [1.5, 1.2, 1.1]}}, "backward": {"rev-vdW-DF2_zero_point_change_to_the_top_eV": 0.0, "rev-vdW-DF2_prefactor_over_the_top_at_300_°C_per_s": "1.7e+12", "log10_rate_constant_per_s": {"rev-vdW-DF2": [6.7, 7.6, 8.3], "r²SCAN+rVV10": [6.0, 7.1, 7.9], "optB88-vdW": [6.9, 7.8, 8.5], "RPBE": [5.8, 7.0, 7.7], "range": [1.1, 0.8, 0.8], "range_without_RPBE": [0.9, 0.7, 0.6]}}, "from_the_gas": {"about": "Of an ideal gas that is trapped at every collision, and then either leaves or takes this step, on 15 sites a nm².", "collisions_per_site_and_s_at_10_Pa": [7900.0, 7200.0, 6600.0], "log10_chance_per_collision": {"rev-vdW-DF2": [0.0, 0.0, 0.0], "r²SCAN+rVV10": [0.0, 0.0, 0.0], "optB88-vdW": [0.0, 0.0, 0.0], "RPBE": [0.0, -0.1, -0.3], "range": [0.0, 0.1, 0.3], "range_without_RPBE": [0.0, 0.0, 0.0]}}}, "in_rev-vdW-DF2": {"apart": {"Al(C2H5)2F*": "Al to 4 Al; C to 1 Al; F to 1 Al", "Al(C2H5)2*": "Al to 4 Al; C to 1 Al", "F*": "F to 1 Al"}, "along_the_path": {"before": {"eV_against_the_top_on_the_structures_mesh": -0.32, "parting_Al1–F16_Å": 1.91, "bonded": "Al to 3 Al; C to 1 Al; F to 1 Al"}, "top": {"eV_against_the_top_on_the_structures_mesh": 0.0, "parting_Al1–F16_Å": 2.9, "bonded": "Al to 2 Al; C to 1 Al; F to 1 Al"}, "after": {"eV_against_the_top_on_the_structures_mesh": -0.43, "parting_Al1–F16_Å": 4.63, "bonded": "Al to 4 Al; C to 1 Al; F to 1 Al"}}, "at_the_top": {"bonds_to_the_slab_Å": {"Al1–Al(s)": [2.48, 2.88], "C2–Al(s)": [2.21], "F16–Al(s)": [1.73]}, "own_bonds_Å": {"Al1–C2": 2.17, "C2–C5": 1.54, "Al1–C9": 1.97, "C9–C12": 1.54}, "bader_charge_e": -1.5, "bader_charges_e": {"Al1": 0.99, "C2": -0.89, "C5": 0.01, "C9": -0.66, "C12": 0.03, "F16": -0.92}, "work_function_eV": {"clean": 4.22, "with_it": 3.94}, "largest_move_of_a_slab_atom_Å": 0.17, "wavenumbers_cm-1": "78i 44 58 71 74 93 117 121 136 154 195 214 247 263 295 378 460 504 577 612 867 896 929 941 958 979 1156 1164 1169 1211 1356 1365 1367 1390 1430 1443 1446 1454 2804 2856 2910 2910 2921 2956 2968 2974 2992 2994", "structure_Å": "Al1 0.00 0.00 2.24; C2 1.89 -1.06 2.33; H3 2.55 -1.88 1.96; H4 1.27 -1.66 3.03; C5 2.77 -0.04 3.09; H6 3.13 -0.46 4.05; H7 2.26 0.91 3.31; H8 3.66 0.21 2.49; C9 -0.58 0.24 4.11; H10 -1.15 -0.66 4.39; H11 0.29 0.27 4.79; C12 -1.44 1.50 4.27; H13 -0.87 2.41 4.05; H14 -1.84 1.59 5.29; H15 -2.30 1.49 3.58; F16 1.01 2.68 1.84; Al(s) -0.71 0.58 -0.07; Al(s) 1.71 -0.96 0.13; Al(s) 0.98 2.91 0.13"}}, "notes": ["No barrier was sought between the gas and its adsorbed state."], "run_times": ["a search for a fragment's poses with the learned potential PET-MAD (100 atoms): 1,598 s on 16 vCPUs (Intel Xeon).", "a search for a step's saddles with the learned potential PET-MAD (100 atoms): 2,782 s on 16 vCPUs (Intel Xeon).", "rev-vdW-DF2 search for a saddle and its ends in our DFT code, with the learned potential PET-MAD choosing the steps, 2 runs (100 atoms): 499 to 1,458 s each on 16 vCPUs (AMD EPYC).", "rev-vdW-DF2 relaxation of a slab in our DFT code (84 atoms): 53 s on 16 vCPUs (Intel Xeon).", "rev-vdW-DF2 single point on a slab in our DFT code, with a search for lower electronic states, 3 runs (84 to 100 atoms): 37 to 256 s each on 16 vCPUs (AMD EPYC, Intel Xeon).", "r²SCAN+rVV10 single point on a slab in our DFT code, with a search for lower electronic states, 2 runs (84 to 100 atoms): 130 to 568 s each on 16 vCPUs (AMD EPYC, Intel Xeon).", "optB88-vdW single point on a slab in our DFT code, with a search for lower electronic states, 2 runs (84 to 100 atoms): 68 to 73 s each on 16 vCPUs (AMD EPYC, Intel Xeon).", "RPBE single point on a slab in our DFT code, with a search for lower electronic states, 2 runs (84 to 100 atoms): 44 to 51 s each on 16 vCPUs (Intel Xeon).", "searches for saddles and their ends with a learned potential, and not DFT (100 atoms): 11 s on one shared H100.", "rev-vdW-DF2 force constants of an adsorbate by finite differences in our DFT code, 3 runs (100 atoms): 465 to 659 s each on 16 vCPUs (AMD EPYC, Intel Xeon)."]}